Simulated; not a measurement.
{"formula": "BaCu2SnS4", "space_group": "P3_121", "property": "surface energy and band edges", "of": {"face": "(0 0 0 1)", "termination": "half a plane of Ba, with S at 0.74 Å beneath it as cut"}, "method": {"name": "r²SCAN on a slab, with HSE06 for the band edges that are marked so", "program": "dft", "known_error": "In our tests on ten faces, ionisation energies were on average 0.4 eV off in HSE06 and 0.8 in r²SCAN, and up to 1.1 and 1.7 too low (MgO), and seven faces' affinities 0.3 and 0.4 eV off on average, and up to 0.9 and 1.2; the surface energy is untested."}, "notes": ["The cut leaves half of one plane on each side, and a face that ends in a whole plane can have very different values.", "The cut breaks 11.3 Ba–S (3.21 to 3.32 Å) and 5.7 Cu–S (2.37 Å) bonds per nm², for the two new faces together.", "The slab is bare and stoichiometric. A learned potential (PET-OMat) chose its cut and starting positions, from which r²SCAN relaxed it, with its middle held. A reconstruction may have been missed.", "The values leave out spin–orbit coupling.", "The remaining notes are on the crystal's structure and ground state.", "r²SCAN puts Cu's and Ag's filled d levels too high, so such a compound's gap is typically 0.6 to 1.1 eV too narrow, and can close."], "structure": {"cell": {"a": 6.389, "c": 15.718}, "sites": [["Ba", "3a", 0.4261, 0, "1/3"], ["Cu", "6c", 0.0635, 0.4321, 0.4214], ["Sn", "3b", 0.2945, 0, "5/6"], ["S", "6c", 0.0601, 0.5582, 0.0469], ["S", "6c", 0.1124, 0.7653, 0.502]], "relaxed_in": "r²SCAN", "starting_structure": "a calculated one from the Materials Project", "slab": {"atoms": 96, "thickness_A": 31.4, "surface_cell": {"a": 6.39, "b": 11.07, "gamma": 90.0}}}, "values": {"surface_energy_J_per_m2": 0.52, "ionisation_energy_eV": 3.47, "electron_affinity_eV": 2.71, "ionisation_energy_hse06_eV": 4.02, "electron_affinity_hse06_eV": 2.42, "gap_at_face_eV": 0.76, "tensile_surface_stress_averaged_over_directions_N_per_m": 0.5, "outer_atoms_move_out_from_slab_middle_A": {"Ba": -0.36}}, "measured": ["Measured on BaCu2SnS4 (P3121): electron affinity 3.28 eV (film, UPS and inverse photoemission)."], "ground_state": {"method": "r²SCAN", "program": "dft", "energy_above_hull_meV_per_atom": 0, "magnetic_order": "none"}, "run_times": {"this_property": ["The learned potential PET-OMat, first guess at the structure, which DFT may not use (24 atoms): 8 s on 4 vCPUs (AMD EPYC).", "The learned potential PET-OMat, screening and relaxations of candidate slabs, 3 runs (at most 128 atoms): from 2.4 min (1 face) to 13 min (13 faces) on 16 vCPUs, summing to 23 min.", "r²SCAN single point, 29 runs: from 21 s (48 atoms, 6 k-points, cell with vacuum) to 12 min (144 atoms, 18 k-points, cell with vacuum) on 16 vCPUs, summing to 98 min.", "r²SCAN single point, 2 runs (24 atoms, 70 k-points): 1.7 to 1.9 min each on 4 vCPUs (AMD EPYC).", "r²SCAN relaxation in a fixed cell, 8 runs (cell with vacuum): from 50 s (48 atoms, 8 k-points, 5 steps) to 9.4 min (96 atoms, 12 k-points, 8 steps) on 16 vCPUs (AMD EPYC), summing to 27 min.", "r²SCAN relaxation in a fixed cell, 2 runs (144 atoms, 12 k-points, cell with vacuum): 6.7 min (6 steps) and 8.2 min (7 steps) on 32 vCPUs (AMD EPYC).", "r²SCAN single point with band energies, 4 runs (cell with vacuum): from 2.8 min (72 atoms, 10 k-points, bands at 17 k-points) to 15 min (144 atoms, 18 k-points, bands at 11 k-points) on 16 vCPUs (AMD EPYC), summing to 36 min.", "r²SCAN single point with band energies, 2 runs (24 atoms, bands at 1 k-point): 21 s (36 k-points) and 27 s (50 k-points) on 4 vCPUs (AMD EPYC).", "HSE06 single point with band energies (24 atoms, 36 k-points, bands at 1 k-point): 1.7 min on 16 vCPUs (Intel Xeon).", "HSE06 single point (96 atoms, 4 k-points, cell with vacuum): 11 min on 32 vCPUs (Intel Xeon).", "HSE06 single point, 3 runs (cell with vacuum): from 2.8 min (48 atoms, 6 k-points) to 31 min (96 atoms, 4 k-points) on 16 vCPUs, summing to 38 min.", "Together these used 74 vCPU-hours.", "These runs were for 6 cuts of its faces together."]}}